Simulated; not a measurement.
{"formula": "CaLaFeO4", "space_group": "I4mm", "property": "refractive index and optical absorption", "method": {"name": "r²SCAN+U by independent particles, moved to HSE06's gap, without excitons, local fields, phonons or spin–orbit coupling", "program": "dft", "known_error": "We have no test on magnets, and in our tests on 54 other crystals with direct gaps over 1.2 eV, it missed the refractive index measured below the gap by 3% on average."}, "notes": ["In a magnet one shift for all transitions is crude, and those within an ion's own shell, which colour many such crystals, are missing. r²SCAN+U misplaces the f levels of La, so the transitions from or to them are unreliable.", "The onsets share the error of HSE06's gap. In our tests on 44 magnetic insulators of 3d metals, HSE06 missed the measured gap, mostly an edge of absorption, by 0.7 eV on average, and was usually too wide.", "The remaining notes are on the crystal's structure and ground state.", "In our tests on oxides, the gap in r²SCAN with a U missed measured ones by 0.5 eV on average, and was about as often too wide as too narrow.", "r²SCAN+U can choose the wrong magnetic order, or give one to a crystal that really has none."], "structure": {"cell": {"a": 3.84, "c": 12.389}, "sites": [["Ca", "2a", 0, 0, 0], ["La", "2a", 0, 0, 0.2845], ["Fe", "2a", 0, 0, 0.6307], ["O", "2a", 0, 0, 0.4708], ["O", "2a", 0, 0, 0.8172], ["O", "4b", 0, 0.5, 0.144]], "relaxed_in": "r²SCAN+U (U = 2.5 eV on Fe)", "starting_structure": "a calculated one from the Alexandria database"}, "values": {"refractive_index_at_long_wavelengths": 2.1, "electronic_permittivity": 4.4, "refractive_index_at_589_nm": 2.16, "refractive_index_at_589_nm_by_polarisation": {"across c": 2.17, "along c": 2.16}, "birefringence_at_long_wavelengths": 0.001, "birefringence_at_589_nm": 0.01, "abbe_number": 23, "onset_of_direct_absorption_at_1_per_μm_eV": 3.8, "onset_above_band_gap_eV": 0.14, "onset_of_direct_absorption_at_10_per_μm_eV": 4.28, "direct_absorption_at_589_nm_per_μm": 0, "efficiency_of_an_ideal_solar_cell_0.5_μm_thick_by_direct_absorption_percent": 0.3}, "ground_state": {"method": "r²SCAN+U", "program": "dft", "energy_above_hull_meV_per_atom": 61, "magnetic_order": "antiferromagnetic"}, "notes_on_the_results": {"notes": ["Every transition is moved up by 1.01 eV, which makes the least direct gap 3.68 eV, as in HSE06. That is also its band gap, to within 0.02 eV.", "The transition across r²SCAN+U's least direct gap is weak: its Kane energy 2|p|²/m is 0.02 eV, as a mean over polarisations (0.00 across c and 0.07 along c). The first transition at that point whose mean Kane energy is 1 eV or more lies 1.72 eV higher.", "Some polarisation reaches 1 per μm at 3.79 eV, and at 3.98 eV all of them do, a spread of 0.20 eV. By axis, it is first reached at 3.79 eV across c and 3.98 eV along c.", "Up to 11 eV, the mean ε₂, smoothed, has 5 peaks, of which the lowest in energy and the most prominent are 1.3 at 4.4 eV, 4.6 at 5.8 eV, 5.0 at 7.9 eV and 6.0 at 9.2 eV."]}, "run_times": {"this_property": ["HSE06 single point with band energies (14 atoms, 36 k-points, bands at 5 k-points, spin-polarised): 34 s on 16 vCPUs (AMD EPYC).", "r²SCAN+U single point with independent-particle optics, 2 runs (14 atoms, 200 k-points, spin-polarised): 23 s (1 k-point for the optics, 66 empty bands) and 8.0 min (85 empty bands) on 16 vCPUs (AMD EPYC).", "Together these used 2.4 vCPU-hours."]}}